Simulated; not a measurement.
{"formula": "ZrS2", "space_group": "P-3m1", "property": "point defect", "of": {"defect": "F on S's site"}, "method": {"name": "r²SCAN+rVV10 supercell at one k-point, searched from several starting structures in PBEsol, corrected for its size, and set against HSE06's band edges, with the energies of the states that are stable or nearly so from a larger supercell of 108 atoms", "program": "VASP 6.6.1, with our DFT code for the band edges and the permittivity, and pydefect 0.10.1 for the correction", "known_error": "Twenty donors' levels were 0.15 eV from measured ones on average, but the seven deeper than 0.1 eV were 0.4 off and the worst 1.4; formation energies were 0.5 eV off for Schottky and Frenkel pairs, nearly all in halides, and a like calculation of neutral oxygen vacancies was 0.8 eV off; those tests had no larger supercell."}, "notes": ["Charges from +1 to −1 were calculated, in a supercell of 54 atoms whose images lie 11.0 Å apart. There, at one mean-value k-point, away from Γ, VASP relaxed seven defect structures with PBEsol, and then, with r²SCAN+rVV10, the best at each charge that the defect held. A relaxation stops, often at its first step in the second functional, once it is predicted to gain under 4 meV more in the first or 8 meV in the second, and that gain is counted. One that runs out of steps may have up to 50 meV left. The size correction (after Kumagai and Oba) uses a static permittivity of 6 to 43 by axis.", "A DX centre isn't ruled out, since the search has missed that deep state of charge −1 in other such donors. Only the nearest neighbours are listed, so longer bonds may be left out.", "The remaining notes are on the crystal's structure and ground state.", "The gap in r²SCAN+rVV10 is typically 20 to 30% too narrow, by our tests."], "values": {"host_band_gap_eV": 1.68, "stable_charges": [1, 0], "further_charges_may_be_stable": true, "transition_levels": [{"charges": "+1/0", "above_valence_band_eV": 1.66, "below_conduction_band_eV": 0.02, "kind": "shallow donor"}], "formation_energy_with_fermi_level_at_valence_band_top_eV": {"+1": -0.59, "0": 1.07}, "formation_energy_with_fermi_level_in_mid_gap_eV": 0.25, "growth_for_these_energies": {"favours_the_defect": "most", "chemical_potentials_from_elements_at_0_K_eV": {"F": -4.41, "S": -1.3}, "in_equilibrium_with": ["solid ZrF₄ from the Materials Project", "solid Zr₅S₈ (structure by analogy)"]}}, "structure": {"cell": {"a": 3.674, "c": 5.862}, "sites": [["Zr", "1a", 0, 0, 0], ["S", "2d", "1/3", "2/3", 0.2461]], "relaxed_in": "r²SCAN+rVV10", "starting_structure": "a calculated one from the Materials Project"}, "ground_state": {"method": "r²SCAN+rVV10", "program": "our DFT code", "energy_above_hull_meV_per_atom": 0, "magnetic_order": "none"}, "notes_on_the_results": {"notes": ["Aligned by the mean electrostatic potential, HSE06's valence-band top lies 0.31 eV below r²SCAN+rVV10's, and its conduction-band bottom 0.20 eV above r²SCAN+rVV10's, whose gap is 1.17 eV with the supercell's settings. Unless it is said below, a deep level stays put while those edges move, so its depth changes by that edge's shift.", "With r²SCAN+rVV10, VASP also relaxed the states that are stable or nearly so in a larger supercell, of 108 atoms whose images lie 14.0 Å apart, and corrected them likewise. That changed their energies by −0.07 eV at +1. The results include those changes, while the structures and any other state's energy are the first cell's. Counting from the valence-band top, the first cell alone gave (+1/0) shallow, about 0.019 eV from the conduction-band bottom by a hydrogen-like model.", "The level (+1/0) is shallow: no deeper state of its electron was found by a search that began in PBEsol, and a hydrogen-like model with a calculated band mass of 0.68 free-electron masses binds it by roughly 0.019 eV.", "At a charge of +1, it has 3 Zr at 2.33 to 2.36 Å, where S had 3 Zr at 2.57 Å, and lies 0.7 Å off the site.", "F₂ is taken as no richer than at 1000 K and 1 bar, and all else is at 0 K. With the Fermi level less than 0.59 eV above the valence-band top its energy is below zero, so it would form until it had pushed the Fermi level back."]}, "run_times": {"this_property": ["Our DFT code, r²SCAN single point, 2 runs (3 atoms): 5 s (144 k-points) and 6 s (700 k-points) on 4 vCPUs (AMD EPYC).", "Our DFT code, r²SCAN single point with band energies, 3 runs (3 atoms): from 3 s (144 k-points, bands at 41 k-points) to 6 s (144 k-points, bands at 127 k-points) on 4 vCPUs (AMD EPYC), summing to 13 s.", "Our DFT code, HSE06 single point with band energies (3 atoms, 288 k-points, bands at 3 k-points): 21 s on 16 vCPUs (AMD EPYC).", "Our DFT code, r²SCAN DFPT Γ-point phonons, permittivity and Born charges with their ground state (3 atoms, 288 k-points, 288-point k-mesh for the density and further k-points of its own for the field's response): 17 s on 4 vCPUs (AMD EPYC).", "pydefect, finite-size charge corrections, 10 runs: 2 s each on 4 vCPUs, summing to 20 s.", "Its runs, timed or not, include those on the perfect crystal, and any on an element, but not those behind its hull of competing phases."]}}